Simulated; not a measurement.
{"formula": "Cu6As4S9", "space_group": "P1", "property": "point defect", "of": {"defect": "Er on Cu's site", "site": ["Cu", "1a", 0.8518, 0.9369, 0.6099]}, "method": {"name": "r²SCAN supercell at one k-point, searched from several starting structures in PBEsol, corrected for its size, and set against HSE06's band edges, with the 4f electrons of Er held in the core, as many as Er³⁺ has", "program": "VASP 6.6.1, with our DFT code for the band edges and the permittivity, and pydefect 0.10.1 for the correction", "known_error": "This sort of defect wasn't checked systematically, but donors' levels deeper than 0.1 eV were 0.4 eV from measured ones on average, and anion vacancies' 0.6 eV; any level at which the 4f shell of Er gains or loses an electron is missing, and so is any charge that needs one; formation energies were 0.5 eV off for Schottky and Frenkel pairs, nearly all in halides, and a like calculation of neutral oxygen vacancies was 0.8 eV off."}, "notes": ["The remaining notes are on the crystal's structure and ground state.", "r²SCAN puts Cu's and Ag's filled d levels too high, so such a compound's gap is typically 0.6 to 1.1 eV too narrow, and can close."], "caution": "Some of these results are doubtful; see the notes after them.", "values": {"host_band_gap_eV": 1.11, "stable_charges": [2, 0], "further_charges_may_be_stable": true, "transition_levels": [{"charges": "+2/0", "above_valence_band_eV": 0.35, "below_conduction_band_eV": 0.76}], "formation_energy_with_fermi_level_at_valence_band_top_eV": {"+2": 1.58, "0": 2.28}, "formation_energy_with_fermi_level_in_mid_gap_eV": 2.28, "growth_for_these_energies": {"favours_the_defect": "most", "chemical_potentials_from_elements_at_0_K_eV": {"Er": -5.51, "Cu": -0.45}, "in_equilibrium_with": ["the phases into which the crystal would decompose, in its place", "elemental As", "solid As₄S₄ from the Materials Project", "solid Cu₉As₄S₁₂ (structure by analogy)", "solid Er₂S₃ (structure by analogy)"]}}, "structure": {"cell": {"a": 9.078, "b": 9.07, "c": 9.829, "alpha": 90.11, "beta": 107.75, "gamma": 109.44}, "sites": [["Cu", "1a", 0, 0, 0], ["Cu", "1a", 0.0441, 0.3502, 0.8063], ["Cu", "1a", 0.1327, 0.0503, 0.3971], ["Cu", "1a", 0.3369, 0.4508, 0.5994], ["Cu", "1a", 0.378, 0.7764, 0.4043], ["Cu", "1a", 0.4468, 0.143, 0.1904], ["Cu", "1a", 0.4979, 0.4978, 0.9969], ["Cu", "1a", 0.5759, 0.1692, 0.6014], ["Cu", "1a", 0.647, 0.5259, 0.3848], ["Cu", "1a", 0.6911, 0.9051, 0.1918], ["Cu", "1a", 0.8043, 0.5962, 0.8066], ["Cu", "1a", 0.8518, 0.9369, 0.6099], ["As", "1a", 0.091, 0.6983, 0.6134], ["As", "1a", 0.1764, 0.3894, 0.2177], ["As", "1a", 0.2558, 0.7536, 0.999], ["As", "1a", 0.2811, 0.0657, 0.7817], ["As", "1a", 0.5095, 0.8319, 0.7843], ["As", "1a", 0.756, 0.2549, 1.0007], ["As", "1a", 0.8713, 0.2854, 0.3738], ["As", "1a", 0.9286, 0.6106, 0.2052], ["S", "1a", 0.054, 0.1022, 0.8004], ["S", "1a", 0.0816, 0.4387, 0.5982], ["S", "1a", 0.1313, 0.7963, 0.3941], ["S", "1a", 0.2015, 0.1509, 0.2019], ["S", "1a", 0.2493, 0.4914, 1.0094], ["S", "1a", 0.3359, 0.1976, 0.6002], ["S", "1a", 0.4014, 0.5328, 0.3963], ["S", "1a", 0.4363, 0.8856, 0.2058], ["S", "1a", 0.4889, 0.2433, 0.9887], ["S", "1a", 0.549, 0.5988, 0.7955], ["S", "1a", 0.5932, 0.9258, 0.5995], ["S", "1a", 0.6343, 0.2735, 0.4048], ["S", "1a", 0.6999, 0.6543, 0.1972], ["S", "1a", 0.7409, 0.9893, 0.9866], ["S", "1a", 0.7831, 0.3352, 0.7942], ["S", "1a", 0.8367, 0.6815, 0.5946], ["S", "1a", 0.8799, 0.0429, 0.4027], ["S", "1a", 0.9964, 0.7473, 0.0107]], "relaxed_in": "r²SCAN", "starting_structure": "a measured one from the Crystallography Open Database"}, "ground_state": {"method": "r²SCAN", "program": "our DFT code", "energy_above_hull_meV_per_atom": 32, "magnetic_order": "none"}, "notes_on_the_results": {"notes": ["Charges from +2 to 0 were calculated, in a supercell of 76 atoms whose images lie 10.5 Å apart. There, at one mean-value k-point, away from Γ, VASP relaxed 13 defect structures with PBEsol, and then, with r²SCAN, the best at each charge that the defect held. A relaxation stops, often at its first step in the second functional, once it is predicted to gain under 4 meV more in the first or 8 meV in the second, and that gain is counted. One that runs out of steps may have up to 50 meV left. The size correction (after Kumagai and Oba) uses a static permittivity of 13.0 to 15.3 by axis, from our DFT code's perturbation theory with r²SCAN. That functional gives this crystal a direct gap of only 0.52 eV, so the permittivity is a rough one, from a coarse k-mesh that avoids the points of high symmetry. Of three sites it is on the one that is lowest at a charge of +2, by 0.02 and 0.34 eV in PBEsol. Its other charges were started only there, and on another site its levels may differ. Of the twelve sites that Cu has, only three were calculated.", "Aligned by the mean electrostatic potential, HSE06's valence-band top lies 0.54 eV below r²SCAN's, and its conduction-band bottom 0.07 eV above r²SCAN's, whose gap is 0.50 eV with the supercell's settings. Unless it is said below, a deep level stays put while those edges move, so its depth changes by that edge's shift.", "The level (+2/0) is where those two charges cross, but the charge +1 may be stable between them, since not every starting structure settled in the search for a distortion that traps its electron. The charge of 0 may not be stable at all, since the state at a charge of +1 may lie lower.", "At a charge of +2, it has 4 S at 2.57 to 2.60 Å, where Cu had 4 S at 2.28 to 2.30 Å. At a charge of 0, it has 4 S at 2.55 to 2.61 Å, where Cu had 4 S at 2.28 to 2.30 Å, and lies 0.3 Å off the site.", "These energies put the crystal 32 meV per atom above its competing phases of other formulas, so it is taken as level with them, which narrows the chemical potentials' range or fixes them.", "The 4f electrons of Er are held in the core, so any band edge, level or trapping that they would bring is left out. No run was made at a negative charge, since the search stops where PBEsol shows no level of the defect's own for more electrons, so such a state isn't ruled out. Not every starting structure settled in the search for a distortion that traps an electron at a charge of +2, so a lower state at a charge of +1 may have been missed.", "These further numbers aren't settled. With a calculated band mass of 0.82 free-electron masses, a hydrogen-like model would bind the electron at a charge of +1 by roughly 0.22 eV.", "The level (+2/0) lies inside r²SCAN's own valence band, and would leave the gap if it moved with that edge to HSE06's. Only the nearest neighbours are listed, so longer bonds may be left out."]}, "run_times": {"this_property": ["Our DFT code, r²SCAN single point (38 atoms, 18 k-points): 11 s on 16 vCPUs (AMD EPYC).", "Our DFT code, HSE06 single point with band energies (38 atoms, 12 k-points, bands at 3 k-points): 6.2 min on 32 vCPUs (AMD EPYC).", "Our DFT code, r²SCAN single point with band energies (38 atoms, 36 k-points, bands at 4 k-points): 49 s on 16 vCPUs (AMD EPYC).", "Our DFT code, r²SCAN DFPT permittivity and Born charges with their ground state (38 atoms, 12 k-points): 25 min on 16 vCPUs (AMD EPYC).", "Our DFT code, r²SCAN DFPT Γ-point phonons with their ground state (38 atoms, 12 k-points): 8.3 min on 16 vCPUs (AMD EPYC).", "pydefect, finite-size charge corrections, 9 runs: 2 s each on 4 vCPUs, summing to 18 s.", "Its runs, timed or not, include those on the perfect crystal, and any on an element, but not those behind its hull of competing phases."]}}